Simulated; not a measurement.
{"series": "Non-metal atoms through graphene with a divacancy whose 4 rim atoms are replaced by N", "what_changes": "the atom", "about": "These values are gathered from the members' own records, and the series may have further members that aren't given here. A pair of members is compared in the methods that have both. The methods disagree on it if two put it in opposite orders, each by more than any stated margin, and it's otherwise too close to tell if one is within that margin. Signs are counted likewise. A percentage is null where the mean size is within the margin. Agreement between methods doesn't show that they're right.", "quantities": [{"quantity": "the barrier for one neutral atom to pass through, from where it lands on the upper face (0 where it falls into the opening; a low one can hide a deep trap, as it leaves out the energy to get away), in eV", "methods_and_checks": ["Plane-wave PAW DFT in VASP 6.6.1, on a neutral, free-standing sheet. r²SCAN+rVV10 (in TaS₂ and NbS₂, rev-vdW-DF2) relaxed the minima and paths, which the learned potential PET-MAD-S 1.6 proposed, and the other functionals are single points at its structures. Energies are static, with no zero-point terms. This kind missed its only measured barrier: r²SCAN+rVV10 gives 4.2 eV for H through flat graphene, four times the 1.0 eV that one lab infers for it (Sun et al., arXiv:1912.09220), perhaps of another process. H's binding to graphene is within 3% of a value inferred from its lifetime on graphite, and Si's bond in graphene's vacancy within 4% of its imaged length. Six of seven observed sites or moments are right. The exception is H on h-BN, which is seen on B in a thin film, and here rests unbonded. Nothing is checked for the chalcogenides, or for a barrier at a defect. The search can miss a lower path or minimum. Two random cases that were searched again, harder and from another seed, gave the same within 1 meV, which is too few to say how often. The cell's size is still untested for atoms. The other functionals are at the main one's lattice constant, so part of their spread is strain. In graphene and h-BN, RPBE gains about 0.8 eV for each Å by which the sheet's bonds lengthen in all, which can be most of a low barrier, and rev-vdW-DF2 a third of that. "], "members": [{"member": "H", "note": "From above the atom relaxes as far as it does from below, so no barrier was found on the way in. What holds it back is the depth of its minimum. In r²SCAN+rVV10 the opening holds the atom 3.1 eV more tightly than the perfect sheet's face does, so getting away costs more than passing.", "r²SCAN+rVV10": 0.0}, {"member": "C", "note": "In r²SCAN+rVV10 the top lies 5.3 eV under the free atom, so the barrier and any rate are only those of moving between two bound sites, and not of getting free. In r²SCAN+rVV10 the opening holds the atom 4.3 eV more tightly than the perfect sheet's face does, so getting away costs more than passing. The guest is one of the sheet's own elements, so it can fill an empty site, or change places with one of the sheet's atoms. Only its own passage was searched, and such an exchange may be far easier, so no rate is given. At the top the sheet's bonds are 0.07 Å shorter in all than at the landing. By a fit across our cases, that alone raises RPBE+D3(0)'s value by about 0.1 eV, as the sheet isn't at its own lattice constant, so the spread here isn't that of the fully relaxed methods.", "r²SCAN+rVV10": 0.08, "HSE06+D3(BJ)": 0.03, "rev-vdW-DF2": 0.09, "RPBE+D3(0)": 0.14}, {"member": "N", "note": "A trap lies on the path, out of which the atom has to climb about 1.0 eV in r²SCAN+rVV10, more than the barrier from above. In r²SCAN+rVV10 the top lies 1.7 eV under the free atom, so the barrier and any rate are only those of moving between two bound sites, and not of getting free. The roughly relaxed images of a path with no reliable top rise to about 0.1 eV over the upper landing, in r²SCAN+rVV10 on the quicker settings, though they may have skipped a higher point, or lie over a lower way. In r²SCAN+rVV10 the opening holds the atom 2.2 eV more tightly than the perfect sheet's face does, so getting away costs more than passing. The guest is one of the sheet's own elements, so it can fill an empty site, or change places with one of the sheet's atoms. Only its own passage was searched, and such an exchange may be far easier, so no rate is given. Another proposed path gave no reliable top, and could be lower.", "r²SCAN+rVV10": 0.16, "HSE06+D3(BJ)": 0.23, "rev-vdW-DF2": 0.04, "RPBE+D3(0)": 0.16}, {"member": "O", "note": "The highest hop stays outside the sheet, on one face, so the crossing itself is easier than the barrier. In r²SCAN+rVV10 the top lies 1.1 eV under the free atom, so the barrier and any rate are only those of moving between two bound sites, and not of getting free. The top isn't a saddle, but the lowest point nearby at which the states of 0 and 2 μB cross in r²SCAN+rVV10, so this path changes its total spin there, and no rate is given. Only those two were calculated there. Each functional's energy is the mean of the two, with the weights at which r²SCAN+rVV10's forces cancel, and the top's moments, gaps and charge are those of the state of 2 μB. A second search, with the state of 0 μB begun from the triplet's orbitals so that those two spins could be opposed, lowered the crossing by 0.07 eV on the quicker settings. That state is the one used, and needn't be a pure singlet.", "r²SCAN+rVV10": 2.43, "HSE06+D3(BJ)": 2.64, "rev-vdW-DF2": 2.33, "RPBE+D3(0)": 2.21}, {"member": "F", "note": "In r²SCAN+rVV10 the top lies 0.4 eV over the free atom, so a landed atom leaves the sheet more easily than it passes, unless leaving has as high a barrier, which wasn't calculated.", "r²SCAN+rVV10": 2.06, "HSE06+D3(BJ)": 2.02, "rev-vdW-DF2": 2.07, "RPBE+D3(0)": 2.25}, {"member": "Si", "note": "There is no barrier to give, as no path gave a reliable top."}, {"member": "S", "note": "From above the atom relaxes as far as it does from below, so no barrier was found on the way in. What holds it back is the depth of its minimum. Another drop stopped further out, at a height of 1.1 Å and 0.2 eV higher in r²SCAN+rVV10, and the hop in from there wasn't climbed. In r²SCAN+rVV10 the opening holds the atom 1.4 eV more tightly than the perfect sheet's face does, so getting away costs more than passing.", "r²SCAN+rVV10": 0.0}, {"member": "Cl", "note": "In r²SCAN+rVV10 the top lies 2.3 eV over the free atom, so a landed atom leaves the sheet more easily than it passes, unless leaving has as high a barrier, which wasn't calculated. 1 of the proposed minima didn't relax in DFT, and could be lower.", "r²SCAN+rVV10": 3.05, "HSE06+D3(BJ)": 3.29, "rev-vdW-DF2": 2.69, "RPBE+D3(0)": 3.15}, {"member": "Se", "note": "In r²SCAN+rVV10 no hump of the path rises 0.02 eV over its highest minimum, so that minimum is given as its top. In r²SCAN+rVV10 the top lies 1.3 eV under the free atom, so the barrier and any rate are only those of moving between two bound sites, and not of getting free. In r²SCAN+rVV10 the opening holds the atom 1.1 eV more tightly than the perfect sheet's face does, so getting away costs more than passing.", "r²SCAN+rVV10": 0.0, "HSE06+D3(BJ)": 0.0, "rev-vdW-DF2": 0.0, "RPBE+D3(0)": 0.0}, {"member": "Br", "note": "In r²SCAN+rVV10 the top lies 2.7 eV over the free atom, so a landed atom leaves the sheet more easily than it passes, unless leaving has as high a barrier, which wasn't calculated.", "r²SCAN+rVV10": 3.44, "HSE06+D3(BJ)": 3.63, "rev-vdW-DF2": 3.05, "RPBE+D3(0)": 3.59}], "agreement": {"margin": 0.1, "all methods": {"on_each_member's_sign": {"agree": 4, "disagree": 0, "too_close_to_tell": 3}, "on_each_pair's_order": {"agree": 17, "disagree": 0, "too_close_to_tell": 4}}, "HSE06+D3(BJ) against r²SCAN+rVV10": {"on_each_member's_sign": {"agree": 5, "disagree": 0, "too_close_to_tell": 2}, "on_each_pair's_order": {"agree": 19, "disagree": 0, "too_close_to_tell": 2}, "mean_difference": 0.0886, "mean_absolute_difference_as_percent_of_the_mean_size": 7.1, "mean_absolute_difference_in_changes_between_members_as_percent_of_their_mean_size": 8.4}, "rev-vdW-DF2 against r²SCAN+rVV10": {"on_each_member's_sign": {"agree": 4, "disagree": 0, "too_close_to_tell": 3}, "on_each_pair's_order": {"agree": 18, "disagree": 0, "too_close_to_tell": 3}, "mean_difference": -0.136, "mean_absolute_difference_as_percent_of_the_mean_size": 8.8, "mean_absolute_difference_in_changes_between_members_as_percent_of_their_mean_size": 11.1}, "RPBE+D3(0) against r²SCAN+rVV10": {"on_each_member's_sign": {"agree": 5, "disagree": 0, "too_close_to_tell": 2}, "on_each_pair's_order": {"agree": 18, "disagree": 0, "too_close_to_tell": 3}, "mean_difference": 0.04, "mean_absolute_difference_as_percent_of_the_mean_size": 6.4, "mean_absolute_difference_in_changes_between_members_as_percent_of_their_mean_size": 8.8}}}, {"quantity": "the atom's binding energy in the deepest minimum that was found at the opening with the sheet's atoms in their places, from the free atom (positive where it binds), in eV", "methods_and_checks": ["Plane-wave PAW DFT in VASP 6.6.1, on a neutral, free-standing sheet. r²SCAN+rVV10 (in TaS₂ and NbS₂, rev-vdW-DF2) relaxed the minima and paths, which the learned potential PET-MAD-S 1.6 proposed, and the other functionals are single points at its structures. Energies are static, with no zero-point terms. This kind missed its only measured barrier: r²SCAN+rVV10 gives 4.2 eV for H through flat graphene, four times the 1.0 eV that one lab infers for it (Sun et al., arXiv:1912.09220), perhaps of another process. H's binding to graphene is within 3% of a value inferred from its lifetime on graphite, and Si's bond in graphene's vacancy within 4% of its imaged length. Six of seven observed sites or moments are right. The exception is H on h-BN, which is seen on B in a thin film, and here rests unbonded. Nothing is checked for the chalcogenides, or for a barrier at a defect. The search can miss a lower path or minimum. Two random cases that were searched again, harder and from another seed, gave the same within 1 meV, which is too few to say how often. The cell's size is still untested for atoms. The other functionals are at the main one's lattice constant, so part of their spread is strain. In graphene and h-BN, RPBE gains about 0.8 eV for each Å by which the sheet's bonds lengthen in all, which can be most of a low barrier, and rev-vdW-DF2 a third of that. "], "members": [{"member": "H", "r²SCAN+rVV10": 3.96, "HSE06+D3(BJ)": 3.92, "rev-vdW-DF2": 3.97, "RPBE+D3(0)": 3.74}, {"member": "C", "r²SCAN+rVV10": 5.34, "HSE06+D3(BJ)": 5.33, "rev-vdW-DF2": 5.64, "RPBE+D3(0)": 5.18}, {"member": "N", "note": "Another proposed path gave no reliable top, and could be lower.", "r²SCAN+rVV10": 2.65, "HSE06+D3(BJ)": 2.57, "rev-vdW-DF2": 3.22, "RPBE+D3(0)": 2.78}, {"member": "O", "r²SCAN+rVV10": 3.51, "HSE06+D3(BJ)": 3.33, "rev-vdW-DF2": 3.81, "RPBE+D3(0)": 3.43}, {"member": "F", "r²SCAN+rVV10": 1.71, "HSE06+D3(BJ)": 1.43, "rev-vdW-DF2": 2.05, "RPBE+D3(0)": 1.75}, {"member": "Si", "r²SCAN+rVV10": 6.83, "HSE06+D3(BJ)": 6.62, "rev-vdW-DF2": 6.69, "RPBE+D3(0)": 5.98}, {"member": "S", "r²SCAN+rVV10": 1.96, "HSE06+D3(BJ)": 1.79, "rev-vdW-DF2": 2.34, "RPBE+D3(0)": 1.55}, {"member": "Cl", "note": "1 of the proposed minima didn't relax in DFT, and could be lower.", "r²SCAN+rVV10": 0.79, "HSE06+D3(BJ)": 0.59, "rev-vdW-DF2": 0.96, "RPBE+D3(0)": 0.81}, {"member": "Se", "r²SCAN+rVV10": 1.31, "HSE06+D3(BJ)": 1.19, "rev-vdW-DF2": 1.6, "RPBE+D3(0)": 0.66}, {"member": "Br", "r²SCAN+rVV10": 0.7, "HSE06+D3(BJ)": 0.54, "rev-vdW-DF2": 0.83, "RPBE+D3(0)": 0.69}], "agreement": {"margin": 0.1, "all methods": {"on_each_member's_sign": {"agree": 10, "disagree": 0}, "on_each_pair's_order": {"agree": 41, "disagree": 2, "too_close_to_tell": 2}}, "HSE06+D3(BJ) against r²SCAN+rVV10": {"on_each_member's_sign": {"agree": 10, "disagree": 0}, "on_each_pair's_order": {"agree": 44, "disagree": 0, "too_close_to_tell": 1}, "mean_difference": -0.145, "mean_absolute_difference_as_percent_of_the_mean_size": 5.0, "mean_absolute_difference_in_changes_between_members_as_percent_of_their_mean_size": 4.1}, "rev-vdW-DF2 against r²SCAN+rVV10": {"on_each_member's_sign": {"agree": 10, "disagree": 0}, "on_each_pair's_order": {"agree": 44, "disagree": 0, "too_close_to_tell": 1}, "mean_difference": 0.235, "mean_absolute_difference_as_percent_of_the_mean_size": 9.1, "mean_absolute_difference_in_changes_between_members_as_percent_of_their_mean_size": 9.8}, "RPBE+D3(0) against r²SCAN+rVV10": {"on_each_member's_sign": {"agree": 10, "disagree": 0}, "on_each_pair's_order": {"agree": 41, "disagree": 2, "too_close_to_tell": 2}, "mean_difference": -0.219, "mean_absolute_difference_as_percent_of_the_mean_size": 8.9, "mean_absolute_difference_in_changes_between_members_as_percent_of_their_mean_size": 15.5}}}]}